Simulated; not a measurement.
{"formula": "Hg2As3Br", "space_group": "C2/c", "property": "point defect", "of": {"defect": "S on Br's site"}, "method": {"name": "r²SCAN+rVV10 supercell at one k-point, searched from several starting structures in PBEsol, corrected for its size, and set against HSE06's band edges", "program": "VASP 6.6.1, with our DFT code for the band edges and the permittivity, and pydefect 0.10.1 for the correction", "known_error": "Twenty-four acceptors' levels were 0.26 eV from measured ones on average, and mostly too deep; formation energies were 0.5 eV off for Schottky and Frenkel pairs, nearly all in halides, and a like calculation of neutral oxygen vacancies was 0.8 eV off."}, "notes": ["Charges from +1 to −1 were calculated, in a supercell of 48 atoms whose images lie 10.6 Å apart. There, at one mean-value k-point, away from Γ, VASP relaxed ten defect structures with PBEsol, and then, with r²SCAN+rVV10, the best at each charge that the defect held. A relaxation stops, often at its first step in the second functional, once it is predicted to gain under 4 meV more in the first or 8 meV in the second, and that gain is counted. One that runs out of steps may have up to 50 meV left. The size correction (after Kumagai and Oba) uses a static permittivity of 18 to 21 by axis.", "Br₂ is taken as no richer than at 1000 K and 1 bar, and all else is at 0 K.", "The remaining notes are on the crystal's structure and ground state.", "Without spin–orbit coupling, a narrow gap in r²SCAN+rVV10 of a compound of Sb, Te, Hg or Tl can be too wide as well as too narrow."], "caution": "Some of these results are doubtful; see the notes after them.", "values": {"host_band_gap_eV": 1.46, "stable_charges": [1, -1], "transition_levels": [{"charges": "+1/-1", "above_valence_band_eV": 0.59, "below_conduction_band_eV": 0.87}], "formation_energy_with_fermi_level_at_valence_band_top_eV": {"+1": 0.42, "-1": 1.61}, "formation_energy_with_fermi_level_in_mid_gap_eV": 0.88, "growth_for_these_energies": {"favours_the_defect": "most", "chemical_potentials_from_elements_at_0_K_eV": {"S": -0.48, "Br": -1.25}, "in_equilibrium_with": ["elemental As", "elemental Hg", "solid HgS from the Materials Project"]}}, "structure": {"cell": {"a": 8.121, "b": 9.32, "c": 8.171, "beta": 99.25}, "sites": [["Hg", "8f", 0.2213, 0.1321, 0.1538], ["As", "4e", 0, 0.295, 0.25], ["As", "8f", 0.1292, 0.4387, 0.4855], ["Br", "4e", 0, 0.8653, 0.25]], "relaxed_in": "r²SCAN+rVV10", "starting_structure": "a calculated one from the Materials Project"}, "ground_state": {"method": "r²SCAN+rVV10", "program": "our DFT code", "energy_above_hull_meV_per_atom": 0, "magnetic_order": "none"}, "notes_on_the_results": {"notes": ["Aligned by the mean electrostatic potential, HSE06's valence-band top lies 0.14 eV below r²SCAN+rVV10's, and its conduction-band bottom 0.16 eV above r²SCAN+rVV10's, whose gap is 1.16 eV with the supercell's settings. These values leave out spin–orbit coupling, which hardly changes the ground state's gap. Unless it is said below, a deep level stays put while those edges move, so its depth changes by that edge's shift.", "The level (+1/−1) takes more than one electron at once (negative U), and there the charge 0 lies 0.48 eV higher with its hole self-trapped (and its self-interaction taken out).", "At a charge of −1, it has 5 Hg at 2.59 to 3.19 Å and 1 As at 3.81 Å, where Br had 6 Hg at 3.15 to 3.49 Å and 2 As at 3.81 Å (of which 1 Hg is now 3.80 Å away and 1 As is now 4.06 Å away), and one Hg atom has moved 0.7 Å towards the defect's site. At a charge of +1, it has 1 As at 2.23 Å and 3 Hg at 2.47 to 3.29 Å, where Br had 6 Hg at 3.15 to 3.49 Å and 2 As at 3.81 Å (of which 3 Hg are now 3.63 to 5.23 Å away and 2 As are now 4.29 to 5.19 Å away), and lies 2.3 Å off the site, and one Hg atom has moved 0.9 Å away from the defect's site.", "These further numbers aren't settled. The distortion that traps the hole costs 0.51 eV, so that its light would peak at 0.84 eV.", "With the Fermi level at the valence-band top, the formation energy is 1.49 eV at a charge of 0. By these runs that charge is never stable.", "At a charge of +1 it has moved so far that it is really an interstitial beside a vacancy. Only the nearest neighbours are listed, so longer bonds may be left out.", "The remaining notes are on the crystal's structure and ground state.", "Learned potentials relaxed some other structures of this formula and put them higher, and DFT didn't calculate them, so one may still be lower."]}, "run_times": {"this_property": ["Our DFT code, r²SCAN single point, 2 runs (12 atoms): 11 s (32 k-points) and 27 s (147 k-points) on 4 vCPUs (AMD EPYC).", "Our DFT code, r²SCAN single point with band energies, 3 runs (12 atoms, 32 k-points): from 8 s (bands at 55 k-points) to 11 s (bands at 72 k-points) on 16 vCPUs (AMD EPYC), summing to 28 s.", "Our DFT code, HSE06 single point with band energies (12 atoms, 63 k-points, bands at 8 k-points): 3.6 min on 16 vCPUs (AMD EPYC).", "Our DFT code, r²SCAN single point with band energies (12 atoms, 75 k-points, bands at 4 k-points): 18 s on 4 vCPUs (Intel Xeon).", "Our DFT code, r²SCAN DFPT Γ-point phonons, permittivity and Born charges with their ground state (12 atoms, 75 k-points, further k-points of its own for the field's response): 3.1 min on 16 vCPUs (Intel Xeon).", "pydefect, finite-size charge corrections, 12 runs: 1 to 3 s each on 4 vCPUs, summing to 22 s.", "Its runs, timed or not, include those on the perfect crystal, and any on an element, but not those behind its hull of competing phases."]}}